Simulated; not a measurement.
{"formula": "Yb2Ti2O7", "space_group": "Fd-3m", "property": "relaxed structure and ground state", "method": {"name": "PBE", "program": "dft", "in_general": "The crystal is relaxed with density functional theory in a plane-wave PAW code, using PBE, a GGA functional, with spin. DFT starts from a learned potential's guess (PET-MAD or PET-OMat) where that lies near the starting structure, and from the starting structure too where the guess goes far. A few collinear magnetic orders are tried wherever a moment survives, and the relaxation keeps the starting symmetry unless such an order lowers it. All this is at 0 K, for perfectly ordered crystals, without zero-point energy, spin–orbit coupling, a Hubbard U or long-range dispersion forces.", "caveats": ["The ground state's runs didn't search the filling of the open d or f shell, so a state of lower energy, perhaps with a gap, may have been missed."]}, "notes": ["Yb's 4f electrons are in the valence. Functionals often place such levels poorly, and we haven't tested PBE on them."], "structure": {"origin_choice": 2, "cell": {"a": 10.118}, "sites": [["Yb", "16c", 0, 0, 0], ["Ti", "16d", 0.5, 0.5, 0.5], ["O", "8a", 0.125, 0.125, 0.125], ["O", "48f", 0.42, 0.125, 0.125]], "relaxed_in": "PBE", "starting_structure": "a measured one from the Crystallography Open Database", "before_relaxation": {"space_group": "Fd-3m", "origin_choice": 2, "cell": {"a": 10.034}, "sites": [["Yb", "16c", 0, 0, 0], ["Ti", "16d", 0.5, 0.5, 0.5], ["O", "8a", 0.125, 0.125, 0.125], ["O", "48f", 0.419, 0.125, 0.125]]}}, "values": {"volume_Å3_per_atom": 11.77, "density_g_per_cm3": 7.1, "formation_energy_eV_per_atom": -3.029, "band_gap_eV": 0.0, "magnetic_order": "ferromagnetic", "net_spin_moment_μB_per_formula_unit": 2.0, "largest_atomic_spin_moment_μB": 0.77}, "measured": ["Measured at 293 K: a = 10.034 Å (Uno et al., Journal of the Ceramic Society of Japan 126, 341, 2018; COD 1549366). The relaxed volume is 2.5% larger. In the measured cell, the relaxed fractional coordinates put every atom within 0.01 Å of its measured place."], "notes_on_the_results": {"notes": ["Relaxed Yb₂Ti₂O₇: space group Fd-3m, 22 atoms in the primitive cell, 11.77 Å³ per atom, 7.10 g/cm³", "Neighbours: Yb has 8 O (2 at 2.19 and 6 at 2.48 Å, the nearest two 180° apart). Ti has 6 O at 1.96 Å [TiO₆ octahedron, angles 83 to 97°]. O1 has 4 Yb at 2.19 Å. O2 has 2 Ti at 1.96 Å (131° apart) and 2 Yb at 2.48 Å. The shortest Yb–Yb distance is 3.58 Å, Yb–Ti 3.58 Å and Ti–Ti 3.58 Å.", "Formation energy: −3.029 eV per atom, from fcc Yb (space group Fm-3m), hcp Ti (space group P6_3/mmc) and O₂ molecules.", "Magnetism: ferromagnetic, with a net moment of 2.00 μB per formula unit (μ₀M = 0.180 T). The moments within atomic spheres, whose radii are about 0.4 of each atom's shortest bond and so grow with it, are Yb 0.77, O1 0.11, O2 0.06 μB.", "This is the lowest state found from 14 collinear starts. On the structure relaxed from parallel spins, rougher runs with fewer k-points give the states these energies in meV per Yb, by the share of Yb–Yb pairs that are opposed: parallel, 0; 1/3 at 3.58 Å and 2/3 at 6.20 Å, +4.4; 2/3 at 3.58 Å and 1/3 at 6.20 Å, +5.6; 2/3 at 3.58 Å and 2/3 at 6.20 Å, +5.8. With the full k-points, and relaxed only where that promised a gain, the best other state lies 4.4 meV per Yb higher. The list leaves out the state without moments, which lies at +161.", "Band gap (PBE): none, so it is a metal. The density of states at the Fermi level, averaged over about 0.1 eV, is 0.74 per eV per atom. Its spin polarisation is 100%, in favour of the minority spin. It is a half-metal: the majority spin has a gap of 2.74 eV, with the Fermi level 0.23 eV above the gap's lower edge."]}, "run_times": {"this_calculation": ["PBE single point, 17 runs: from 4 s (22 atoms, 4×4×4 k-mesh, light settings) to 3.2 min (44 atoms, 32 k-points, spin-polarised, light settings) on 4 vCPUs, summing to 15 min.", "PBE single point (44 atoms, 216 k-points, spin-polarised): 4.2 min on 16 vCPUs (AMD EPYC).", "PBE relaxation (22 atoms, 6×6×6 k-mesh, spin-polarised, 4 steps): 60 s on 16 vCPUs (Intel Xeon).", "PBE single point with band energies, 2 runs (22 atoms, 432 k-points, spin-polarised): 17 s (bands at 12 k-points) and 33 s (bands at 47 k-points) on 16 vCPUs.", "Together these used 2.6 vCPU-hours."]}}